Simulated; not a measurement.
{"formula": "RuSi", "space_group": "P2_13", "property": "core-level shift in X-ray photoemission", "of": {"line": "Ru 3d", "reference": "ruthenium, in space group 194"}, "method": {"name": "r²SCAN without spin–orbit coupling, with a core electron taken out of one atom in a supercell of 64 atoms, and the valence electrons relaxed (ΔSCF). Our own script subtracts the reference crystal's result", "program": "VASP 6.6.1, with our DFT code and pydefect 0.10.1 for a charged supercell's images", "known_error": "In our tests on 31 lines of mostly covalent crystals with a gap and no oxygen or halogen, it missed the measured shifts by 0.3 eV on average, usually too high, and by about 0.9 in diamond, AlN and ZnS, while in ionic oxides most shifts were about 1 eV too high."}, "notes": ["The hole leaves the supercell charged. The screening part includes a correction of +0.06 eV for its periodic images, with the electrons' permittivity of 34.2 that our DFT code gives in r²SCAN.", "Counted from the valence band's top, as the known error's measurements of such crystals are too, a shift tells as much of that top as of the atom's charge. Counted from the Fermi level, as most spectra are, the line would lie higher by up to that top's real distance from the conduction band. The top is r²SCAN's, whose error differs between kinds of state, so a small shift between two crystals with unlike tops may be the functional's.", "A positive shift is a higher binding energy than the reference's. The initial-state part is from the level's depth in the ground state, and the screening part is positive where the hole is screened less well than in the reference. Satellites, vibrations and surfaces are left out.", "The level's depth is from the crystal's own cell, and the screening part from two runs of the supercell with the same settings, with the hole and without. There the hole's atom is a species of its own, and the others may have softer PAW files.", "The reference was calculated at its measured structure.", "The remaining notes are on the crystal's structure and ground state.", "In an intermetallic compound, boride, carbide or silicide of a transition metal, the gap in r²SCAN can be too wide as well as too narrow."], "values": {"binding_energy_from_the_valence_band_top_eV": 279.92, "binding_energy_shift_eV": -0.08, "initial_state_part_eV": -0.44, "screening_part_eV": 0.36, "counted_from": "the valence band's top", "reference_counted_from": "the Fermi level"}, "structure": {"cell": {"a": 4.705}, "sites": [["Ru", "4a", 0.1207, 0.1207, 0.1207], ["Si", "4a", 0.4125, 0.4125, 0.4125]], "relaxed_in": "r²SCAN", "starting_structure": "a calculated one from the Materials Project"}, "ground_state": {"method": "r²SCAN", "program": "our DFT code", "energy_above_hull_meV_per_atom": 0, "magnetic_order": "none"}, "run_times": {"this_property": ["Our DFT code, r²SCAN DFPT permittivity and Born charges with their ground state (8 atoms, 432 k-points, 1,024-point k-mesh for the density and further k-points of its own for the field's response): 25 s on 16 vCPUs (AMD EPYC).", "pydefect, image-charge correction: 2 s on 4 vCPUs (AMD EPYC).", "Its runs, timed or not, include those on its reference."]}}